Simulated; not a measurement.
{"formula": "BaTb2Mn2O7", "space_group": "C2/m", "property": "band gap", "method": {"name": "HSE06, without phonons or spin–orbit coupling", "program": "our DFT code", "known_error": "In our tests HSE06 and r²SCAN disagreed on which magnets are half-metals, as on Co₂MnSi and Co₂FeSi, and we have no test of one spin's gap against measurement."}, "notes": ["HSE06 exaggerates a metal's splitting of the spins, and can make a half-metal of one that really has no such gap, or no moments.", "The calculation keeps the crystal's symmetry, so it could miss a gap that needs orbitals or charges to order, or atoms to pair.", "The remaining notes are on the crystal's structure and ground state.", "Tb is calculated as trivalent, with its 4f electrons held in the core, so their moment and levels are left out. Its PAW file is pslibrary's, regenerated with an added f projector that was set by agreement with VASP.", "r²SCAN+U can choose the wrong magnetic order, or give one to a crystal that really has none."], "caution": "The crystal's structure or ground state is in some doubt; see the notes after the results.", "structure": {"cell": {"a": 5.582, "b": 19.807, "c": 5.508, "beta": 89.98}, "sites": [["Ba", "4i", 0.2418, 0, 0.2536], ["Tb", "8j", 0.2243, 0.1831, 0.2685], ["Mn", "8j", 0.2456, 0.3964, 0.2457], ["O", "4g", 0, 0.1073, 0], ["O", "4g", 0, 0.3744, 0], ["O", "4h", 0, 0.1005, 0.5], ["O", "4h", 0, 0.3825, 0.5], ["O", "4i", 0.2785, 0, 0.7619], ["O", "8j", 0.1784, 0.21, 0.7225]], "relaxed_in": "r²SCAN+U (U = 1.7 eV on Mn)", "starting_structure": "a calculated one from the Materials Project"}, "values": {"band_gap_eV": 0.0, "gap_of_one_spin_eV": 4.7, "sizes_of_the_largest_moments_within_atomic_spheres_μB": {"Mn": 3.49}}, "ground_state": {"method": "r²SCAN+U", "program": "our DFT code", "energy_above_hull_meV_per_atom": 14, "band_gap_eV": 0.0, "magnetic_order_without_4f_moments": "ferromagnetic", "kind_of_order_is_decided_in_this_method": false}, "notes_on_the_results": {"notes": ["It is a half-metal in HSE06: the minority spin has a gap of 4.70 eV, with the Fermi level about 2.5 eV above the gap's lower edge.", "In r²SCAN+U it is a half-metal too.", "The remaining notes are on the crystal's structure and ground state.", "The magnetic order is undecided, since the lowest states are too close to rank with confidence.", "The crystal comes out as a metal with its U, which suits insulators: a U favours moments, and an order of charges or orbitals that would open a gap can be missed."]}, "run_times": {"this_property": ["Our DFT code, HSE06 single point with band energies (24 atoms, 60 k-points, bands at 10 k-points, spin-polarised): 27 min on 16 vCPUs (AMD EPYC).", "Our DFT code, HSE06 single point with band energies (24 atoms, 60 k-points, bands at 10 k-points, spin-polarised): 16 min on 32 vCPUs (AMD EPYC).", "Our DFT code, PBEsol+U single point, 2 runs (24 atoms, 10 k-points, spin-polarised): 18 to 27 s each on 4 vCPUs (Intel Xeon 6975P-C).", "Our DFT code, PBEsol+U search for the lowest filling of the orbitals (24 atoms, 10 k-points, spin-polarised, light settings): 9 s on 4 vCPUs (AMD EPYC 9R45).", "Together these used 16 vCPU-hours."]}}